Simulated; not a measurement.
{"formula": "Ba2Rh3InSn4", "space_group": "P-4m2", "property": "Bader charges", "method": {"name": "r²SCAN, with Bader's analysis of the density", "program": "our DFT code", "known_error": "In our tests on over 100 crystals, our DFT code's and VASP's mean charges of an element differed by 0.01 e in the median, and by about 0.3 e at most, in perchlorates, where our DFT code's match a calculation with all the electrons."}, "notes": ["Sites are numbered by element in the order of the structure's list, and are given only where an element's atoms differ by 0.05 e or more.", "A Bader charge is not an oxidation state: in a salt it's usually smaller, and in an alloy it also counts how the atoms share the space.", "Our own script averages the atoms' charges, and gives any maximum of the density on a bond between two like atoms of a non-metal or metalloid to those atoms.", "Electrons between the atoms, as in an electride, count as an atom's unless the density has a maximum there.", "The values leave out spin–orbit coupling."], "structure": {"cell": {"a": 4.686, "c": 11.242}, "sites": [["Ba", "2g", 0, 0.5, 0.2543], ["Rh", "1a", 0, 0, 0], ["Rh", "2g", 0, 0.5, 0.6174], ["In", "1b", 0.5, 0.5, 0], ["Sn", "1c", 0.5, 0.5, 0.5], ["Sn", "1d", 0, 0, 0.5], ["Sn", "2g", 0, 0.5, 0.8561]], "relaxed_in": "r²SCAN", "starting_structure": "a calculated one from the Alexandria database"}, "values": {"mean_charges_e": {"Ba": 1.25, "Rh": -0.93, "In": 0.06, "Sn": 0.06}, "charges_of_unlike_sites_e": {"Rh1": -0.77, "Rh2": -1.01, "Sn1": 0.27, "Sn2": 0.27, "Sn3": -0.15}, "mean_basin_volumes_Å3": {"Ba": 25.9, "Rh": 24.6, "In": 23.6, "Sn": 24.4}}, "ground_state": {"method": "r²SCAN", "program": "our DFT code", "energy_above_hull_meV_per_atom": 96, "magnetic_order": "none"}, "repeats": [{"of": "Bader's analysis", "report": ["The program critic2 divided VASP's r²SCAN density of our DFT code's structure among the atoms by Bader's method.", "Bader charges, in e, as each element's mean: Ba +1.24, Rh −0.94, In +0.05 and Sn +0.07.", "Where an element's atoms differ, their charges by site are: Rh1 −0.78, Rh2 −1.02, Sn1 +0.28, Sn2 +0.28 and Sn3 −0.14."]}], "run_times": {"this_property": ["Our DFT code, r²SCAN single point with Bader charges (10 atoms, 384 k-points): 53 s on 4 vCPUs (Intel Xeon)."]}}